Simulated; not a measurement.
{"formula": "Sr5Cu2O8", "space_group": "I4/mmm", "property": "surface energy and band edges", "of": {"face": "(1 0 0)", "terminations": ["Sr2O2, with Sr2O2 at 0.36 Å beneath it as cut", "SrCu2O4, with Sr2O2 at 1.84 Å beneath it as cut"]}, "method": {"name": "r²SCAN on a slab, with HSE06 for the band edges that are marked so", "program": "dft", "known_error": "In our tests on ten faces, ionisation energies were on average 0.4 eV off in HSE06 and 0.8 in r²SCAN, and up to 1.1 and 1.7 too low (MgO), and seven faces' affinities 0.3 and 0.4 eV off on average, and up to 0.9 and 1.2; the surface energy is untested."}, "notes": ["The band edges are the crystal's own, and leave out the face's states in the gap, which either side may hold.", "The cut breaks 19.0 Sr–O (2.53 to 2.70 Å) and 3.8 Cu–O (1.87 Å) bonds per nm², for the two new faces together.", "The slab's two sides differ, so its energy and stress are their means, and any pair of numbers is in the order of the terminations.", "The slab is bare and stoichiometric. A learned potential (PET-OMat) chose its cut and starting positions, from which r²SCAN relaxed it, with its middle held. A reconstruction may have been missed.", "The remaining notes are on the crystal's structure and ground state.", "In our tests on oxides and fluorides of Cu or Ag that is beyond divalent, the gap in r²SCAN was typically 45 to 65% narrower than HSE06's, which may itself be too wide."], "caution": "Some of these results are doubtful; see the notes after them.", "structure": {"cell": {"a": 8.067, "c": 6.519}, "sites": [["Sr", "2a", 0, 0, 0], ["Sr", "8h", 0.2761, 0.2761, 0], ["Cu", "4d", 0, 0.5, 0.25], ["O", "16n", 0, 0.2689, 0.2344]], "relaxed_in": "r²SCAN", "starting_structure": "a calculated one, made by putting other elements into a structure from the Materials Project or the Crystallography Open Database and relaxing it with the learned potential PET-OMat", "slab": {"atoms": 75, "thickness_A": 20.2, "surface_cell": {"a": 6.52, "b": 8.07, "gamma": 90.0}}}, "values": {"mean_surface_energy_J_per_m2": 1.18, "ionisation_energy_eV": [3.57, 5.21], "electron_affinity_eV": [2.74, 4.39], "ionisation_energy_hse06_eV": [4.38, 5.94], "electron_affinity_hse06_eV": [2.35, 3.91], "filled_surface_states_above_valence_top_eV": 0.42, "empty_surface_states_below_conduction_bottom_eV": 0.27, "mean_tensile_surface_stress_averaged_over_directions_N_per_m": 1.0, "outer_atoms_move_out_from_slab_middle_A": [{"Sr": -0.12, "O": -0.11}, {"Sr": 0.1, "Cu": -0.21, "O": -0.05}]}, "ground_state": {"method": "r²SCAN", "program": "dft", "energy_above_hull_meV_per_atom": 36, "magnetic_order": "none"}, "notes_on_the_results": {"notes": ["Those differ slightly, which adds to the error of any difference between the runs, and can by itself fail a check.", "The slab has a gap of at most 0.2 eV, because its faces have states of their own or charge passes between them. Moments or a larger reconstruction could widen the gap and lower the energy."]}, "run_times": {"this_property": ["The learned potential PET-OMat, first guess at the structure, which DFT may not use (15 atoms): 7 s on 4 vCPUs (AMD EPYC).", "The learned potential PET-OMat, screening and relaxations of candidate slabs, 3 runs (at most 128 atoms): from 66 s (1 face) to 7.4 min (12 faces) on 16 vCPUs (AMD EPYC), summing to 9.9 min.", "r²SCAN relaxation in a fixed cell, 6 runs (cell with vacuum): from 30 s (45 atoms, 16 k-points, 6 steps) to 71 s (90 atoms, 8 k-points, 5 steps) on 16 vCPUs (AMD EPYC), summing to 4.3 min.", "r²SCAN single point, 13 runs: from 14 s (45 atoms, 9 k-points, cell with vacuum) to 2.5 min (75 atoms, 63 k-points, cell with vacuum) on 16 vCPUs (AMD EPYC), summing to 9.8 min.", "r²SCAN single point, 3 runs: from 21 s (15 atoms, 175 k-points) to 40 s (45 atoms, 6 k-points, cell with vacuum) on 4 vCPUs (AMD EPYC), summing to 92 s.", "r²SCAN single point with band energies, 3 runs (cell with vacuum): from 54 s (60 atoms, 25 k-points, bands at 13 k-points) to 1.7 min (75 atoms, 20 k-points, bands at 16 k-points) on 16 vCPUs (AMD EPYC), summing to 4.0 min.", "r²SCAN single point with band energies, 2 runs (15 atoms, bands at 1 k-point): 8 s (4×4×4 k-mesh) and 10 s (5×5×5 k-mesh) on 4 vCPUs (AMD EPYC).", "HSE06 single point with band energies (15 atoms, 4×4×4 k-mesh, bands at 3 k-points): 27 s on 16 vCPUs (AMD EPYC).", "HSE06 single point, 4 runs (cell with vacuum): from 53 s (45 atoms, 9 k-points) to 3.8 min (60 atoms, 8 k-points) on 16 vCPUs (AMD EPYC), summing to 8.4 min.", "r²SCAN single point, 5 runs (cell with vacuum): from 85 s (60 atoms, 8 k-points) to 13 min (90 atoms, 45 k-points) on 16 vCPUs (AMD EPYC), summing to 36 min.", "r²SCAN relaxation in a fixed cell, 3 runs (cell with vacuum): from 7.9 min (60 atoms, 8 k-points, 5 steps) to 44 min (90 atoms, 24 k-points, 5 steps) on 16 vCPUs (AMD EPYC), summing to 67 min.", "r²SCAN single point with band energies (90 atoms, 45 k-points, bands at 14 k-points, cell with vacuum): 18 min on 16 vCPUs (AMD EPYC).", "Together these used 42 vCPU-hours.", "These runs were for 4 cuts of its faces together."]}}